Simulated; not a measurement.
{"formula": "MoRh3", "space_group": "P6_3/mmc", "property": "orbital make-up of the electronic states", "method": {"name": "r²SCAN, with Löwdin's projections of the states", "program": "our DFT code", "known_error": "In our tests on 61 crystals, our DFT code and VASP agreed within 0.05 eV on a centre and 1 point on a share nine times in ten, but another choice of orbitals often changes a share by 10 to 60% of itself, and typically moves a centre by 0.1 eV, or by 0.3 for an early metal's d and 0.7 for a metal's p."}, "notes": ["Our DFT code projects the states on free atoms' orbitals, made orthogonal by Löwdin's method, and our own script averages over energy, so counts and shares are approximate.", "A shell's centre is the mean energy of the middle 80% of its filled states, over all its element's atoms, and its marks are the means around their 10% and 90% points. Its count includes its share of the bonds, so a formally empty shell has one too.", "Energies are from the Fermi level, and states are counted down to −12 eV, or −17 for Mo 4d. A shell may have gaps between its marks, so its centre is a mean and needn't be a level. Weight in a distant band can pull a mark far out, and the centre too.", "Densities of states are of both spins, and are converged to about 5%, except beside narrow peaks and in dips. Those at the Fermi level are averaged over about 0.1 eV, so beside a steep edge they take in its tail.", "The rest of the states lies in shells that aren't named, such as most elements' outer s, or in no orbital, as between the atoms. Most metals' empty p shells aren't projected on, so their neighbours' counts and shares take in part of that weight."], "structure": {"cell": {"a": 5.459, "c": 4.339}, "sites": [["Mo", "2c", "1/3", "2/3", 0.25], ["Rh", "6h", 0.8333, 0.6666, 0.25]], "relaxed_in": "r²SCAN", "starting_structure": "a measured one from the Crystallography Open Database"}, "values": {"filled_shells": {"Mo 4d": {"electrons_per_atom": 5.1, "centre_eV": -3.35, "lower_mark_eV": -5.8, "upper_mark_eV": -1.0}, "Rh 4d": {"electrons_per_atom": 8.1, "centre_eV": -3.39, "lower_mark_eV": -5.7, "upper_mark_eV": -1.1}}, "states_at_the_fermi_level_per_eV_per_atom": 0.84, "mean_states_per_eV_per_atom_in_ranges_from_the_fermi_level": {"−1.5 to 0 eV": 0.86, "−0.3 to 0 eV": 0.67, "0 to 0.3 eV": 0.87, "0 to 1.5 eV": 1.12}, "shares_at_the_fermi_level_percent": {"Rh 4d": 75, "Mo 4d": 20, "the rest": 5}, "states_at_the_fermi_level_per_eV_per_atom_of_its_element": {"Mo 4d": 0.67, "Rh 4d": 0.84}}, "ground_state": {"method": "r²SCAN", "program": "our DFT code", "energy_above_hull_meV_per_atom": 0, "magnetic_order": "none"}, "notes_on_the_results": {"notes": ["Within 1.5 eV of the Fermi level the density of states, per eV and atom and averaged over about 0.1 eV, is highest (1.55) at −1.25 eV. Within 1.5 eV of the Fermi level it is lowest (0.54) at −0.50 eV."]}, "run_times": {"this_property": ["Our DFT code, r²SCAN single point with density of states (8 atoms, 8×8×8 k-mesh, 2,940-point k-mesh for the density of states): 25 s on 4 vCPUs (AMD EPYC)."]}}